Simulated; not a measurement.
{"step": "NiCl2* + H* → NiCl* + HCl*", "face": "NiAl(100)", "about": "Part of a network of reactions for the thermal atomic layer deposition of NiAl on itself. The slab was cut from the crystal at rev-vdW-DF2's lattice (a = 2.881 Å), and is 8.6 Å thick, with its lowest 57% of atoms held and Al outermost. In rev-vdW-DF2 its surface energy is 26% above that of the lowest face that was tried, (110), at chemical potentials midway between those of the film's equilibria with its two neighbouring solids. In rev-vdW-DF2's tests of this slab with Cl, CO and an adatom, a finer k-mesh than the energies' moved an energy of adsorption by up to 0.02 eV (1.4%), a wider cell (where the site was the same) by 0.007 eV (0.4%), and more held layers by 0.03 eV (1.9%), where the percentages are of those energies' mean size.", "method": "Plane-wave PAW DFT in our DFT code. rev-vdW-DF2 made the structures and vibrations, from starts that learned potentials proposed, and r²SCAN+rVV10, optB88-vdW and RPBE are single points on those structures. optB88-vdW is close kin to rev-vdW-DF2, so their agreement shows little, and RPBE has no dispersion, so it binds large fragments too weakly. A star marks what is adsorbed. Each fragment is alone in its cell on a clean face, where a film that grows is crowded and rough. Energies are electronic, with no zero-point energy unless they say so. The slab is Al48Ni36, with its lowest 48 atoms held, in a cell of 1.00 nm² by 25 Å, with a dipole correction. Its k-mesh is 2×2 shifted for structures and 3×3 shifted for energies, which are extrapolated from a Gaussian smearing of 0.2 eV. Each energy had a search for lower electronic states. rev-vdW-DF2's also tested for a magnet, and the other methods have spin only where it found one. Wavenumbers are with the slab held still, so by the reduced mass the stretch of a bond to one of its atoms is too low, by up to about half where that atom is much the lighter. Reactants and products are each at their lowest found, and apart, from runs that aren't among those timed here. For a metal complex that any cycle doses, a whole silane, H2, O2, O3 and N2O, that is only among the forms in which it lands from the gas. Atoms count as bonded within 1.22 times the sum of their covalent radii plus 0.1 Å, and hollows of different stacking aren't told apart.", "search": "The learned potential PET-MAD began 18 scans and 40 guesses with the bonds half made, and refined the lowest, which it also tried at 24 other places. Another learned potential climbed from 32 copies of the lowest tops. DFT tried 2 of the lowest paths, and a lower one may exist. Moves between sites and conformers are taken to be faster than the step. One calculator jumped between all these structures, which is the likely cause of any warning on its trajectory's energy.", "known_errors": ["Against 15 barriers of small molecules on Ru, Rh, Ir and NiAl, derived from measurements (three are those of functionals that match molecular beams, one of them RPBE), the mean absolute error was 0.41 eV (46% of the mean size) in rev-vdW-DF2, 0.50 (55%) in r²SCAN+rVV10, 0.35 (39%) in optB88-vdW and 0.16 (18%) in RPBE. On average rev-vdW-DF2 put the 7 from the gas 0.56 eV (77%) too low, the 5 splittings on the surface 0.29 eV (31%) too low and the 3 recombinations 0.28 eV (22%) too high. In rev-vdW-DF2, 29 differences between them of over 0.2 eV (0.87 on average) were 58% off, and 86% had the right sign. So rev-vdW-DF2 missed our pass mark (0.2 eV and 25%, with differences under 50% off and 85% right in sign). RPBE met it. Trends between faces are barely tested. No measured case had a halogen, a precursor or a large ligand, or was on Mo or a silicide.", "In all 26 whole reactions that were checked against tabulated enthalpies (of metal halides, carbonyls and RuO₄), all four methods put the way from the gaseous precursor to the film too far uphill, by a mean 1.6 to 1.9 eV a molecule (47% to 57% of the mean size). Their spread doesn't show this error, and how it's shared among the steps is unknown.", "A random 162 steps were searched again on PET-MAD alone, about three times as hard and from another seed. In rev-vdW-DF2 its top was over 0.1 eV lower (about 14% of a typical barrier) in 24, and that much higher in 11. Only 10 of the lower ones were converged saddles that lead to the products, and those were at most 0.5 eV lower.", "As a test of the program alone, VASP made r²SCAN+rVV10 single points on the same structures for 1099 steps of smaller fragments without spin. Its barriers differed from our DFT code's by a mean 0.004 eV (0.6% of their mean size), and by at most 0.03."], "outcome": "On the lowest proposed path DFT couldn't converge this step's saddle, so the barrier is only an estimate, which may be too high or too low. The top is no stationary point: DFT relaxed it with its reacting coordinates held where PET-MAD's path was highest, and with springs on any other bond within the adsorbate that was about to part. ", "in_rev-vdW-DF2": {"apart": {"NiCl2*": "Ni to 4 Al and 1 Ni; Cl to 1 Al (×2)", "H*": "H to 1 Al", "NiCl*": "Ni to 4 Al and 1 Ni; Cl to 1 Al"}, "at_the_top": {"bonds_to_the_slab_Å": {"Ni1–Al(s)": [2.34, 2.37, 2.42, 2.43], "Ni1–Ni(s)": [2.75], "Cl3–Al(s)": [2.29]}, "own_bonds_Å": {"Ni1–Cl3": 2.28, "Cl2–H4": 1.36}, "bader_charge_e": -2.21, "bader_charges_e": {"Ni1": -1.3, "Cl2": -0.37, "Cl3": -0.73, "H4": 0.2}, "work_function_eV": {"clean": 4.22, "with_it": 4.94}, "d_band_centre_of_the_bonded_atoms_when_clean_eV": -1.98, "largest_move_of_a_slab_atom_Å": 0.11, "wavenumbers_cm-1": "67i 17i 32 71 126 149 161 184 208 291 421 1853"}}, "notes": ["HCl* has no energy, as it relaxed to Cl* + H*."], "doubts": ["Some of these results are doubtful; see the notes after them."], "notes_on_the_results": {"doubts": ["No minimum was found for HCl on this face, so the barrier leaves out the products. With HCl as a gas they lie 2.40 eV above the reactants in rev-vdW-DF2, and 0.28 eV above this top, so freeing it takes at least that much more."]}, "run_times": ["a search for a fragment's poses with the learned potential PET-MAD (87 atoms): 1,008 s on 16 vCPUs (Intel Xeon).", "a search for a step's saddles with the learned potential PET-MAD (88 atoms): 1,493 s on 16 vCPUs (AMD EPYC).", "rev-vdW-DF2 search for a saddle and its ends in our DFT code, with the learned potential PET-MAD choosing the steps (88 atoms): 1,022 s on 16 vCPUs (AMD EPYC).", "rev-vdW-DF2 relaxation of a slab in our DFT code (84 atoms): 53 s on 16 vCPUs (Intel Xeon).", "rev-vdW-DF2 single point on a slab in our DFT code, with a search for lower electronic states, 3 runs (84 to 88 atoms): 25 to 516 s each on 16 vCPUs (AMD EPYC, Intel Xeon).", "r²SCAN+rVV10 single point on a slab in our DFT code, with a search for lower electronic states, 2 runs (84 to 88 atoms): 214 to 259 s each on 16 vCPUs (Intel Xeon).", "optB88-vdW single point on a slab in our DFT code, with a search for lower electronic states, 2 runs (84 to 88 atoms): 37 to 117 s each on 16 vCPUs (AMD EPYC, Intel Xeon).", "RPBE single point on a slab in our DFT code, with a search for lower electronic states, 2 runs (84 to 88 atoms): 42 to 58 s each on 16 vCPUs (Intel Xeon).", "searches for saddles and their ends with a learned potential, and not DFT (88 atoms): 33 s on one shared H100.", "rev-vdW-DF2 force constants of an adsorbate by finite differences in our DFT code (88 atoms): 552 s on 16 vCPUs (Intel Xeon)."]}